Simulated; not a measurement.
{"formula": "Au6AlGe2", "space_group": "C2/m", "property": "Bader charges", "method": {"name": "r²SCAN, with Bader's analysis of the density", "program": "our DFT code", "known_error": "In our tests on over 100 crystals, our DFT code's and VASP's mean charges of an element differed by 0.01 e in the median, and by about 0.3 e at most, in perchlorates, where our DFT code's match a calculation with all the electrons."}, "notes": ["Sites are numbered by element in the order of the structure's list, and are given only where an element's atoms differ by 0.05 e or more.", "A Bader charge is not an oxidation state: in a salt it's usually smaller, and in an alloy it also counts how the atoms share the space.", "Our own script averages the atoms' charges, and gives any maximum of the density on a bond between two like atoms of a non-metal or metalloid to those atoms.", "Electrons between the atoms, as in an electride, count as an atom's unless the density has a maximum there.", "The values leave out spin–orbit coupling."], "structure": {"cell": {"a": 11.731, "b": 4.71, "c": 7.523, "beta": 128.02}, "sites": [["Au", "4i", 0.1552, 0, 0.8449], ["Au", "4i", 0.3045, 0, 0.336], ["Au", "4i", 0.4735, 0, 0.1537], ["Al", "2a", 0, 0, 0], ["Ge", "4i", 0.14, 0, 0.4675]], "relaxed_in": "r²SCAN", "starting_structure": "a calculated one from the Alexandria database"}, "values": {"mean_charges_e": {"Au": -0.46, "Al": 1.86, "Ge": 0.44}, "charges_of_unlike_sites_e": {"Au1": -0.37, "Au2": -0.46, "Au3": -0.54}, "mean_basin_volumes_Å3": {"Au": 20.8, "Al": 7.2, "Ge": 15.9}}, "ground_state": {"method": "r²SCAN", "program": "our DFT code", "energy_above_hull_meV_per_atom": 115, "magnetic_order": "none"}, "run_times": {"this_property": ["Our DFT code, r²SCAN single point with Bader charges (9 atoms, 576 k-points): 16 s on 16 vCPUs (AMD EPYC)."]}}